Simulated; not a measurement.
{"formula": "RbSrVSe4", "space_group": "P2_1/m", "property": "band gap", "method": {"name": "HSE06, without phonons or spin–orbit coupling, but for the values that name the coupling", "program": "dft", "known_error": "We have no test on such crystals, and in our tests on other compounds of early transition metals HSE06 was usually wider than the measured gap, mostly an edge of absorption, by 0.4 to 1.0 eV."}, "notes": ["HSE06's band edges were sought on its k-mesh, at points where the ground state's bands lie at or near their edges, and where its own levels pointed to a narrower gap. So a place that symmetry doesn't fix is usually taken from those bands, and is only rough.", "Coordinates of k are in the reciprocal axes of the conventional cell."], "structure": {"cell": {"a": 6.818, "b": 6.969, "c": 9.398, "beta": 108.89}, "sites": [["Rb", "2e", 0.2076, 0.25, 0.4238], ["Sr", "2e", 0.2735, 0.25, 0.9589], ["V", "2e", 0.6933, 0.25, 0.8067], ["Se", "2e", 0.8766, 0.25, 0.056], ["Se", "2e", 0.8991, 0.25, 0.6599], ["Se", "4f", 0.477, 0.5071, 0.7558]], "relaxed_in": "r²SCAN+rVV10", "starting_structure": "a calculated one from the Alexandria database"}, "values": {"band_gap_eV": 1.86, "gap_type": "indirect", "valence_top_at": "near k = (0.33, 0, 0)", "conduction_bottom_at": "Γ", "least_direct_gap_eV": 1.92, "least_direct_gap_at": "near k = (0.18, 0, 0)", "band_gap_with_spin_orbit_eV": 1.84}, "ground_state": {"method": "r²SCAN+rVV10", "program": "dft", "energy_above_hull_meV_per_atom": 0, "band_gap_eV": 1.23, "magnetic_order": "none"}, "notes_on_the_results": {"notes": ["The gap with spin–orbit coupling is HSE06's, less the 0.02 eV that the coupling takes from the gap in r²SCAN on this structure."]}, "run_times": {"this_property": ["HSE06 single point with band energies (14 atoms, 36 k-points, bands at 8 k-points): 33 s on 32 vCPUs (Intel Xeon).", "r²SCAN single point (14 atoms, 24 k-points): 16 s on 4 vCPUs (Intel Xeon).", "r²SCAN single point (14 atoms, 96 k-points): 15 s on 16 vCPUs (Intel Xeon).", "r²SCAN single point with band energies (14 atoms, 24 k-points, bands at 85 k-points): 29 s on 16 vCPUs (Intel Xeon).", "r²SCAN single point with band energies, 2 runs (14 atoms, 24 k-points): 25 s (bands at 27 k-points) and 29 s (bands at 20 k-points) on 4 vCPUs (Intel Xeon).", "r²SCAN+SOC single point with band energies (14 atoms, 24 k-points, with a search for the band edges over many further k-points): 59 s on 16 vCPUs (Intel Xeon).", "Together these used 50 vCPU-minutes.", "Of these, the runs added for a study of the band edges with spin–orbit coupling (methods run: r²SCAN, r²SCAN+SOC) used 32 vCPU-minutes.", "A calculation may also rest on runs that weren't added for it."]}}